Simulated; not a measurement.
{"formula": "Ca2CuZn2P3", "space_group": "P6_3/mmc", "property": "point defect", "of": {"defect": "Cr on Zn's site"}, "method": {"name": "r²SCAN supercell at one k-point, searched from several starting structures in PBEsol, corrected for its size, and set against HSE06's band edges", "program": "VASP 6.6.1, with our DFT code for the band edges and the permittivity, and pydefect 0.10.1 for the correction", "known_error": "Twenty-nine levels of Ti to Cu, nearly all in tetrahedral semiconductors, were 0.2 eV from measured ones on average, but both in gaps of over 3.5 eV were 0.8 too high; formation energies were 0.5 eV off for Schottky and Frenkel pairs, nearly all in halides, and a like calculation of neutral oxygen vacancies was 0.8 eV off."}, "notes": ["Charges from +4 to −2 were calculated, in a supercell of 112 atoms whose images lie 10.6 Å apart. There, at one mean-value k-point, away from Γ, VASP relaxed 38 defect structures with PBEsol, and then, with r²SCAN, the best at each charge that the defect held. A relaxation stops, often at its first step in the second functional, once it is predicted to gain under 4 meV more in the first or 8 meV in the second, and that gain is counted. One that runs out of steps may have up to 50 meV left. The size correction (after Kumagai and Oba) uses a static permittivity of 16 to 20 by axis.", "Only the nearest neighbours are listed, so longer bonds may be left out."], "caution": "Some of these results are doubtful; see the notes after them.", "values": {"host_band_gap_eV": 0.88, "stable_charges": [0, -1], "further_charges_may_be_stable": true, "transition_levels": [{"charges": "0/-1", "above_valence_band_eV": 0.13, "below_conduction_band_eV": 0.75}], "formation_energy_with_fermi_level_at_valence_band_top_eV": {"0": 0.37, "-1": 0.5}, "formation_energy_with_fermi_level_in_mid_gap_eV": 0.06, "growth_for_these_energies": {"favours_the_defect": "most", "chemical_potentials_from_elements_at_0_K_eV": {"Cr": -0.07, "Zn": -0.19}, "in_equilibrium_with": ["solid Ca₃Cu₂Zn₂P₄ from the Materials Project", "solid Cr₄P₃ (structure by analogy)", "solid Cr₂P from the Materials Project", "solid Ca₂ZnP₂ (structure by analogy)"]}, "unpaired_electrons": {"0": 4, "-1": 5}}, "structure": {"cell": {"a": 4.015, "c": 21.465}, "sites": [["Ca", "4e", 0, 0, 0.1586], ["Cu", "2c", "1/3", "2/3", 0.25], ["Zn", "4f", "1/3", "2/3", 0.5424], ["P", "2d", "1/3", "2/3", 0.75], ["P", "4f", "1/3", "2/3", 0.0749]], "relaxed_in": "r²SCAN", "starting_structure": "a measured one from the Crystallography Open Database"}, "ground_state": {"method": "r²SCAN", "program": "our DFT code", "energy_above_hull_meV_per_atom": 0, "magnetic_order": "none"}, "notes_on_the_results": {"notes": ["Aligned by the mean electrostatic potential, HSE06's valence-band top lies 0.30 eV below r²SCAN's, and its conduction-band bottom 0.14 eV above r²SCAN's, whose gap is 0.44 eV with the supercell's settings. Unless it is said below, a deep level stays put while those edges move, so its depth changes by that edge's shift.", "At a charge of 0, with four unpaired electrons and 89% of the atoms' spin on one Cr, it has 4 P at 2.43 to 2.48 Å and 3 Zn at 2.89 Å, where Zn had 4 P at 2.42 to 2.52 Å and 3 Zn at 2.95 Å. At a charge of −1, with five unpaired electrons and 91% of the atoms' spin on one Cr, it has 4 P at 2.48 to 2.53 Å and 3 Zn at 2.85 Å, where Zn had 4 P at 2.42 to 2.52 Å and 3 Zn at 2.95 Å.", "Where Cr has a partly filled d or f shell, its levels are less sure, since r²SCAN misplaces such a shell. At a charge of +1 a state with three unpaired electrons lay lowest in PBEsol, but had some of its charge in a band. So the one that was kept, with one unpaired electron, may be an excited state, and that charge more stable than it seems.", "With the Fermi level at the valence-band top, the formation energy is 2.84 eV at a charge of +2, 1.44 eV at +1 and 3.19 eV at −2. By these runs those charges are never stable, and in a larger cell the defect may not keep them.", "With the Fermi level less than 0.38 eV below the conduction-band bottom its energy is below zero, so it would form until it had pushed the Fermi level back.", "The remaining notes are on the crystal's structure and ground state.", "In r²SCAN, a gap as narrow as this crystal's is often half the real one, or less."]}, "run_times": {"this_property": ["Our DFT code, r²SCAN single point (16 atoms, 72 k-points): 12 s on 4 vCPUs (AMD EPYC).", "Our DFT code, HSE06 single point with band energies (16 atoms, 98 k-points, bands at 1 k-point): 2.2 min on 16 vCPUs (AMD EPYC).", "Our DFT code, r²SCAN single point with band energies (16 atoms, 98 k-points, bands at 4 k-points): 12 s on 4 vCPUs (AMD EPYC).", "Our DFT code, r²SCAN DFPT Γ-point phonons, permittivity and Born charges with their ground state (16 atoms, 162 k-points, further k-points of its own for the field's response): 1.8 min on 16 vCPUs (AMD EPYC).", "pydefect, finite-size charge corrections, 38 runs: 2 to 4 s each on 4 vCPUs, summing to 94 s.", "Its runs, timed or not, include those on the perfect crystal, and any on an element, but not those behind its hull of competing phases."]}}